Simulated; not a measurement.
{"formula": "NaNiCo2F8", "space_group": "Cmmm", "property": "electric field gradients and quadrupole couplings", "method": {"name": "r²SCAN+U (U = 2.4 eV on Ni and 2.3 eV on Co)", "program": "our DFT code", "known_error": "In our tests on 74 crystals, none a known magnet or with a U, 83 quadrupole couplings lay typically 10% from the measured ones, but small ones can be far off, and in four salts with nearly degenerate d orbitals Fe's Mössbauer splittings were mostly 1.6 to 3 times too large."}, "notes": ["The gradients are for atoms at rest. Vzz is the tensor's principal value of largest size. A coupling is the size of eQVzz/h, for the isotope's tabulated quadrupole moment Q (Stone, IAEA, INDC(NDS)-0833, 2021). A site's number counts its element's sites in the structure's order.", "The gradient at Ni is less sure than the known error says. In our repeats of gradients over 0.3 × 10²¹ V/m² that passed our other checks, our DFT code's and VASP's sizes differed by over a quarter at 17 of 48 sites of Ni and 12 of 44 of Ir, against 4% of all others.", "The gradients are those of the magnetic state, whose order, uneven filling of the orbitals or slight distortion can give a site a gradient or an asymmetry that the structure's symmetry forbids. Where it makes a site's atoms differ, the largest is given. An NQR line leaves out the hyperfine field of that order, which would split it.", "The remaining notes are on the crystal's structure and ground state.", "In our tests on five chlorides and bromides, the gap in r²SCAN with a U was up to 1.5 eV too narrow. We have tested no fluoride, whose gap may be several eV too narrow.", "r²SCAN+U can choose the wrong magnetic order, or give one to a crystal that really has none."], "caution": "The crystal's structure or ground state is in some doubt; see the notes after the results.", "values": {"sites": {"Na": {"Vzz_1e21_V_per_m2": 0.68, "asymmetry": 0.28, "Vzz_axis": "along a", "isotope": "23Na", "quadrupole_coupling_size_MHz": 1.72, "highest_NQR_line_MHz": 0.871}, "Ni": {"Vzz_1e21_V_per_m2": 2.22, "asymmetry": 0.14, "isotope": "61Ni", "quadrupole_coupling_size_MHz": 8.7, "highest_NQR_line_MHz": 4.36}, "Co": {"Vzz_1e21_V_per_m2": 10.6, "asymmetry": 0.51, "isotope": "59Co", "quadrupole_coupling_size_MHz": 107, "highest_NQR_line_MHz": 22.4}, "F1": {"Vzz_1e21_V_per_m2": 6.1, "asymmetry": 0.32}, "F2": {"Vzz_1e21_V_per_m2": -8.81, "asymmetry": 0.44}, "F3": {"Vzz_1e21_V_per_m2": 9.93, "asymmetry": 0.29}}}, "structure": {"cell": {"a": 6.574, "b": 6.752, "c": 6.318}, "sites": [["Na", "2a", 0, 0, 0], ["Ni", "2d", 0, 0, 0.5], ["Co", "4l", 0, 0.5, 0.251], ["F", "4i", 0, 0.3224, 0], ["F", "4j", 0, 0.3045, 0.5], ["F", "8o", 0.2098, 0, 0.2728]], "relaxed_in": "r²SCAN+U (U = 2.4 eV on Ni and 2.3 eV on Co)", "starting_structure": "a calculated one from the Alexandria database"}, "ground_state": {"method": "r²SCAN+U", "program": "our DFT code", "energy_above_hull_meV_per_atom": 28, "magnetic_order": "ferrimagnetic"}, "notes_on_the_results": {"notes": ["The remaining notes are on the crystal's structure and ground state.", "The electrons with a U may settle in several states, and this is the lowest that a search found in this cell."]}, "run_times": {"this_property": ["Our DFT code, r²SCAN+U single point with electric field gradients, 2 runs (12 atoms, spin-polarised): 30 s (640 k-points) and 33 s (1,372 k-points) on 16 vCPUs."]}}